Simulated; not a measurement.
{"formula": "C6H8N2O3", "space_group": "P-1", "property": "spin–orbit splittings at the band edges", "method": {"name": "r²SCAN with spin–orbit coupling", "program": "dft", "known_error": "In our tests on 11 semiconductors with no atom heavier than tellurium, r²SCAN's split-off energies were typically 5% under the measured ones (in Carrier and Wei, arXiv:cond-mat/0403409), while its gaps are usually too narrow, and its spin splittings have had only one test against measurement (Sakano et al., arXiv:1205.3005)."}, "notes": ["The bands, and so the gap, were made self-consistent with spin–orbit coupling, with no atom moved.", "The crystal has an inversion, which with time reversal keeps every level twofold, so no band's spins are split.", "Coordinates of k are in the reciprocal axes of the conventional cell.", "The remaining notes are on the crystal's structure and ground state.", "In a crystal of molecules, the gap in r²SCAN+rVV10 was typically 35 to 45% narrower than by G₀W₀ in our tests."], "values": {"r²SCAN_gap_without_the_coupling_eV": 3.13, "r²SCAN_gap_with_the_coupling_eV": 3.13, "valence_top_at": "Γ", "conduction_bottom_at": "zone-boundary point k = (0, 0, 0.5)", "valence_spin_splitting_meV": 0, "valence_spin_splitting_coefficient_α_eV_Å": 0, "conduction_spin_splitting_meV": 0, "conduction_spin_splitting_coefficient_α_eV_Å": 0}, "structure": {"cell": {"a": 5.942, "b": 7.65, "c": 8.323, "alpha": 114.27, "beta": 93.39, "gamma": 94.26}, "sites": [["C", "2i", 0.0422, 0.2592, 0.1443], ["C", "2i", 0.0669, 0.8208, 0.596], ["C", "2i", 0.0924, 0.8196, 0.7588], ["C", "2i", 0.3852, 0.4418, 0.154], ["C", "2i", 0.3942, 0.9651, 0.7154], ["C", "2i", 0.4173, 0.4452, 0.7125], ["H", "2i", 0.0778, 0.2385, 0.5014], ["H", "2i", 0.2885, 0.5331, 0.1103], ["H", "2i", 0.2943, 0.3868, 0.7752], ["H", "2i", 0.298, 0.9095, 0.1395], ["H", "2i", 0.3342, 0.9233, 0.3559], ["H", "2i", 0.3334, 0.5366, 0.6614], ["H", "2i", 0.4386, 0.3264, 0.0376], ["H", "2i", 0.4732, 0.3257, 0.6012], ["O", "2i", 0.0145, 0.7569, 0.0054], ["O", "2i", 0.2374, 0.3547, 0.2395], ["O", "2i", 0.306, 0.9146, 0.8379], ["N", "2i", 0.2557, 0.913, 0.5681], ["N", "2i", 0.4005, 0.9425, 0.2522]], "relaxed_in": "r²SCAN+rVV10", "starting_structure": "a measured one from the Crystallography Open Database"}, "ground_state": {"method": "r²SCAN+rVV10", "program": "dft", "energy_above_hull_meV_per_atom": 221, "magnetic_order": "none"}, "notes_on_the_results": {"notes": ["Without the coupling, neither edge is a threefold level that lies clear of the other bands, so no split-off energy is given.", "The remaining notes are on the crystal's structure and ground state.", "Its volume ends 6% smaller than in the measured structure from which it began. The calculation leaves out thermal and zero-point expansion."]}, "run_times": {"this_property": ["r²SCAN single point, 2 runs (38 atoms): 5 s (36 k-points) and 16 s (140 k-points) on 16 vCPUs (AMD EPYC).", "r²SCAN single point with band energies, 3 runs (38 atoms, 36 k-points): from 8 s (bands at 30 k-points) to 14 s (bands at 144 k-points) on 16 vCPUs (AMD EPYC), summing to 30 s.", "r²SCAN+SOC single point with band energies (38 atoms, 36 k-points, with a search for the band edges over many further k-points): 42 s on 16 vCPUs (AMD EPYC).", "Together these used 25 vCPU-minutes."]}}